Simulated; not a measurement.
{"formula": "Mg3As2", "space_group": "Ia-3", "property": "point defect", "of": {"defect": "interstitial Li"}, "method": {"name": "r²SCAN supercell at one k-point, searched from several starting structures in PBEsol, corrected for its size, and set against HSE06's band edges", "program": "VASP 6.6.1, with our DFT code for the band edges and the permittivity, and pydefect 0.10.1 for the correction"}, "notes": ["Charges from +1 to −1 were calculated, in a supercell of 80 atoms whose images lie 12.4 Å apart. There, at one mean-value k-point, away from Γ, VASP relaxed eight defect structures with PBEsol, and then, with r²SCAN, the best at each charge that the defect held. A relaxation stops, often at its first step in the second functional, once it is predicted to gain under 4 meV more in the first or 8 meV in the second, and that gain is counted. One that runs out of steps may have up to 50 meV left. The size correction (after Kumagai and Oba) uses a static permittivity of 11.7.", "Aligned by the mean electrostatic potential, HSE06's valence-band top lies 0.24 eV below r²SCAN's, and its conduction-band bottom 0.03 eV below r²SCAN's, whose gap is 1.85 eV with the supercell's settings. Unless it is said below, a deep level stays put while those edges move, so its depth changes by that edge's shift.", "Only its likeliest places were calculated, so a lower one may have been missed. Only the nearest neighbours are listed, so longer bonds may be left out.", "The remaining notes are on the crystal's structure and ground state.", "The gap in r²SCAN is typically 20 to 30% too narrow, by our tests."], "structure": {"cell": {"a": 12.362}, "sites": [["Mg", "48e", 0.105, 0.1357, 0.6295], ["As", "8a", 0, 0, 0], ["As", "24d", 0.2722, 0, 0.25]], "relaxed_in": "r²SCAN", "starting_structure": "a calculated one from the Materials Project"}, "values": {"host_band_gap_eV": 2.05, "stable_charges": [1, 0], "transition_levels": [{"charges": "+1/0", "above_valence_band_eV": 2.02, "below_conduction_band_eV": 0.03, "kind": "shallow donor"}], "formation_energy_with_fermi_level_at_valence_band_top_eV": {"+1": -1.48, "0": 0.54}, "formation_energy_with_fermi_level_in_mid_gap_eV": -0.45, "growth_for_these_energies": {"favours_the_defect": "most", "chemical_potentials_from_elements_at_0_K_eV": {"Li": -0.7}, "in_equilibrium_with": ["elemental Mg", "solid LiMgAs from the Materials Project"]}}, "ground_state": {"method": "r²SCAN", "program": "our DFT code", "energy_above_hull_meV_per_atom": 0, "magnetic_order": "none"}, "notes_on_the_results": {"notes": ["The level (+1/0) is shallow: no deeper state of its electron was found by a search that began in PBEsol, and a hydrogen-like model with a calculated band mass of 0.34 free-electron masses binds it by roughly 0.034 eV.", "At a charge of +1, it has 4 As at 2.68 to 2.72 Å and 6 Mg at 3.01 to 3.07 Å.", "From its element at 0 K, whatever else that would form, it costs 0.70 eV less.", "With the Fermi level less than 1.48 eV above the valence-band top its energy is below zero, so it would form until it had pushed the Fermi level back."], "on_the_method": {"known_error": "This sort of defect wasn't checked systematically, but donors' levels deeper than 0.1 eV were 0.4 eV from measured ones on average, and anion vacancies' 0.6 eV; formation energies were 0.5 eV off for Schottky and Frenkel pairs, nearly all in halides, and a like calculation of neutral oxygen vacancies was 0.8 eV off."}}, "run_times": {"this_property": ["Our DFT code, r²SCAN single point (40 atoms, 3×3×3 k-mesh): 24 s on 4 vCPUs (Intel Xeon).", "Our DFT code, HSE06 single point (40 atoms, 2×2×2 k-mesh): 64 s on 32 vCPUs (Intel Xeon).", "Our DFT code, r²SCAN single point with band energies (40 atoms, 3×3×3 k-mesh, bands at 4 k-points): 10 s on 16 vCPUs (Intel Xeon).", "Our DFT code, r²SCAN DFPT Γ-point phonons, permittivity and Born charges with their ground state (40 atoms, 3×3×3 k-mesh, further k-points of its own for the field's response): 2.6 min on 16 vCPUs (AMD EPYC).", "pydefect, finite-size charge corrections, 8 runs: 2 to 3 s each on 4 vCPUs (AMD EPYC), summing to 18 s.", "Its runs, timed or not, include those on the perfect crystal, and any on an element, but not those behind its hull of competing phases."]}}